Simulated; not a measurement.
{"formula": "Zn2Fe7O12", "space_group": "I4_1/amd", "property": "relaxed structure and formation energy", "method": {"name": "r²SCAN+U (U = 2.5 eV on Fe)", "program": "dft", "known_error": "On oxides and halides with a U in our tests, it missed measured formation enthalpies by 0.03 eV per atom and volumes by 1% on average. Its competing phases and elements may have used any of our builds. Put on one zero, their energies agreed within 0.13 meV per atom in nine of ten, but about one magnetic run in fifty ended in another state."}, "notes": ["A learned potential took the relaxation's first steps, and DFT finished it. No distortion of lower symmetry was looked for, except any that an order of spins or orbitals brings, so the crystal may be unstable against one.", "The hull is built from a list of measured and predicted phases of these elements, in the same method. Most of those were relaxed by a learned potential and then loosely by DFT, which in a few left the potential's cell as it was.", "The energies of the metals with a U, and of O₂, F₂ and Cl₂, each have a shift that is fitted to measured formation enthalpies.", "A label such as Fe1 counts that element's sites, in the structure's order.", "The formation energy is relative to hcp Zn, Fe's fitted energy and O₂'s fitted energy.", "Our list of phases has no other structure of this formula, so none was compared.", "The relaxed crystal is itself among the listed phases, one from the Materials Project.", "In our tests on oxides, the gap in r²SCAN with a U missed measured ones by 0.5 eV on average, and was about as often too wide as too narrow.", "r²SCAN+U can choose the wrong magnetic order, or give one to a crystal that really has none."], "caution": "Some of these results are doubtful; see the notes after them.", "structure": {"origin_choice": 2, "cell": {"a": 5.968, "c": 25.561}, "sites": [["Zn", "8e", 0, 0.25, 0.2082], ["Fe", "4a", 0, 0.75, 0.125], ["Fe", "8c", 0, 0, 0], ["Fe", "16h", 0, 0.0003, 0.333], ["O", "16h", 0, 0.0184, 0.4129], ["O", "16h", 0, 0.0183, 0.7467], ["O", "16h", 0, 0.0199, 0.079]], "relaxed_in": "r²SCAN+U (U = 2.5 eV on Fe)", "before_relaxation": {"source": "a calculated one from the Materials Project", "space_group": "I4_1/amd", "origin_choice": 2, "cell": {"a": 6.063, "c": 25.711}, "sites": [["Zn", "8e", 0, 0.25, 0.2086], ["Fe", "4a", 0, 0.75, 0.125], ["Fe", "8c", 0, 0, 0], ["Fe", "16h", 0, 0.0001, 0.3332], ["O", "16h", 0, 0.0208, 0.4132], ["O", "16h", 0, 0.0208, 0.7467], ["O", "16h", 0, 0.0246, 0.0791]]}}, "values": {"formation_energy_eV_per_atom": -1.681, "energy_above_hull_meV_per_atom": 6, "band_gap_eV": 0.26, "gap_is_direct": false, "least_direct_gap_eV": 1.83, "density_g_per_cm3": 5.21, "volume_Å3_per_atom": 10.84, "magnetic_order": "ferrimagnetic", "kind_of_order_is_decided_in_this_method": true, "net_moment_μB_per_formula_unit": 26.0, "dimensions_of_bonding": 3, "is_polar": false, "nearest_neighbours_Å": {"Zn–O": 1.97, "Fe–O": 1.99}, "neighbours": {"Zn": "4 O (2 at 1.97 and 2 at 1.98 Å) [ZnO₄ tetrahedron]", "Fe1": "4 O at 1.99 Å [FeO₄ tetrahedron]", "Fe2 and Fe3": "6 O at 2.02 to 2.05 Å [FeO₆ octahedron, angles 85 to 95°]", "O1 and O2": "1 Zn at 1.97 to 1.98 Å and 3 Fe at 2.03 to 2.05 Å", "O3": "4 Fe (1 at 1.99, 1 at 2.02 and 2 at 2.03 Å)"}, "shortest_distances_of_other_pairs_Å": {"Fe–Fe": 2.98, "Zn–Fe": 3.5, "Zn–Zn": 3.67}, "lowest_mixture_of_other_formulas": [{"formula": "ZnFe2O4", "space_group": "Fd-3m", "share_of_atoms": 0.667, "formation_energy_eV_per_atom": -1.705, "structure_is_from": "the Materials Project"}, {"formula": "Fe3O4", "space_group": "Imma", "share_of_atoms": 0.333, "formation_energy_eV_per_atom": -1.65, "structure_is_from": "the Materials Project"}], "energy_above_that_mixture_meV_per_atom": 6}, "notes_on_the_results": {"notes": ["Through its 4 O, Zn shares corners with 12 Fe. Through its 4 O, Fe1 shares corners with 12 Fe (Fe–O–Fe 121 to 123°). Through their 6 O, Fe2 and Fe3 each share edges with 6 Fe, and corners with 4 Zn and 2 Fe (Fe–O–Fe 121 to 123°).", "Occupations of the d shells' natural orbitals, out of 1 for each spin, with U = 2.5 eV on Fe: Fe1, majority 0.99 × 2, 0.98 × 3 and minority 1.00, 0.10 × 2, 0.07, 0.05; Fe2, majority 1.00 × 3, 0.99 × 2 and minority 0.28, 0.27, 0.08 × 3; Fe3, majority 1.00 × 3, 0.99 × 2 and minority 0.28, 0.27, 0.08 × 3.", "The electrons with a U may settle in several states, and this is the lowest that a search found in this cell.", "The band gap runs from the top of the valence bands at Γ in the majority spin to the bottom of the conduction bands at Γ in the other. The least direct gap within one spin lies at Γ."]}, "run_times": {"relaxation_and_ground_state": ["The learned potential PET-OMat, first guess at the structure, which DFT may not use (42 atoms): 11 s on 4 vCPUs (AMD EPYC).", "r²SCAN+U single point (42 atoms, 25 k-points, spin-polarised): 3 s on one H100 GPU.", "r²SCAN+U single point, 69 runs (spin-polarised): from 20 s (42 atoms, 25 k-points, light settings) to 7.9 min (42 atoms, 100 k-points) on 4 vCPUs, summing to 80 min.", "r²SCAN+U single point, 5 runs (42 atoms, 25 k-points, spin-polarised, light settings): 9 to 41 s each on 16 vCPUs (AMD EPYC), summing to 1.9 min.", "r²SCAN+U search for the lowest filling of the orbitals (42 atoms, 9 k-points, spin-polarised, light settings): 9.3 min on 16 vCPUs (AMD EPYC).", "r²SCAN+U search for the lowest filling of the orbitals (42 atoms, 9 k-points, spin-polarised, light settings): 21 s on 4 vCPUs (AMD EPYC 9R45).", "r²SCAN+U relaxation, 2 runs (42 atoms, 75 k-points, spin-polarised, 5 steps): 87 to 97 s each on 4 vCPUs (Intel Xeon 6975P-C).", "r²SCAN+U relaxation (42 atoms, 75 k-points, spin-polarised, 5 steps): 99 s on 16 vCPUs (AMD EPYC).", "r²SCAN+U single point (42 atoms, 25 k-points, light settings): 41 s on 4 vCPUs (AMD EPYC 9R45).", "r²SCAN+U single point with band energies (42 atoms, 100 k-points, bands at 49 k-points, spin-polarised): 1.9 min on 16 vCPUs (AMD EPYC).", "r²SCAN+U single point with band energies (42 atoms, 100 k-points, bands at 3 k-points, spin-polarised): 4 s on one H100 GPU.", "Together these used 9.6 vCPU-hours and 7 s of an H100."]}}